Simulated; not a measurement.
{"film": "amorphous Ga₂O₃", "defect": "an oxygen vacancy", "method": "Plane-wave PAW DFT in VASP 6.6.1, with the potentials In_d, Ga_d_GW, Zn, O and H, at 450 eV, in a periodic amorphous cell of about 72 metal atoms, made self-consistent at the one k-point (¼, ¼, ¼). Each run begins with a rough one in PBEsol, which in a charged cell gives a BRMIX warning, as it starts from neutral atoms. Every run is a single point at a structure that r²SCAN relaxed in our DFT code, in a cell that a learned potential had quenched. A defect's structure is a minimum from a search about one site. It needn't be the lowest there, nor its charge the stable one. The cell has one defect for about 100 O, and a uniform background cancels any charge. Its O are matched to the perfect film's by the least movement, which also names any vacant site, and a distance from the defect is from the nearest of that site and its H. r²SCAN and LAK are meta-GGAs, and HSE06 is a screened hybrid. A quadrupole coupling, as NMR sees it, is C_Q = eQV_zz/h, where V_zz is the largest principal value in size of the electric field gradient at the nucleus, with the atoms at rest and no spin. η is that tensor's asymmetry, from 0 to 1, and near 1 the sign of C_Q means little. Q is 2.85783 for ²H, −25.58 for ¹⁷O, 772 for ¹¹⁵In, 107 for ⁷¹Ga and 122 for ⁶⁷Zn, in mb (Pyykkö, Mol. Phys. 116, 1328, 2018), the last good to 8%. The cores are frozen, so their polarisation is left out. The atoms described are any H, any hydroxyl's O, the nearest metal to any H on metal and, where electrons are trapped, the nearby metal or pair of metals whose spheres gain most s electrons in r²SCAN. Beside an H, those must also match the metals that hold the electrons in our DFT code. If that leaves no O or no metal, the most changed one is added, which is that within 4 Å whose 1s level the defect moves most, up or down. In, Ga and Zn count as bonded to O within 2.65, 2.35 and 2.5 Å, and to H within 2.45, 2.2 and 2.25, and H to O within 1.3.", "film's_making": "The film is modelled by 8 cubic, periodic and stoichiometric cells of 180 atoms, with no surface and no hydrogen of their own. A learned potential cooled each from a melt, at 10 K/ps from 1,900 to 700 K, at no pressure. r²SCAN relaxed the cells to zero pressure, though a cube keeps a shear stress of about 1 GPa, and aged them: it put a vacancy (neutral, and +2) or a proton at each O, or a hydride beside each metal atom, relaxed, undid that and relaxed again, and kept any form that was over 0.04 eV lower with no O–O or metal–metal bond. A wider search can still find lower ones. A sputtered or ALD film isn't made so, and its structure may differ.", "known_errors": "Against PySCF's r²SCAN with all electrons in 11 small molecules, the gradients at In, Ga and Zn were on average 10 to 12% too small with the usual potentials, and 2 to 4% with semicore ones, which free the next s and p shells. With either they were about 4% too small at O, and 3% too large at H. In four cells of amorphous InGaZnO₄, semicore potentials raised In's by 10%, Ga's by 9% and Zn's by 4%. No value here is corrected for that. In five defects' cells with the usual potentials, a cutoff of 600 eV or four k-points moved an element's in r²SCAN by under 1% on average. No larger cell was tried, and no second code has repeated a film.", "lab_check": "Against seven measured couplings of Zn, Ga and O in crystalline oxides and hydroxides, r²SCAN's median miss was 20%, which misses our bar of 15%, LAK's 20% and HSE06's 18%. r²SCAN's were 20 to 26% too small at three Ga, 43% at the one Zn, and up to 17% too large at three O. With semicore potentials, which we tried afterwards, its median miss was 18%. We found none at In or H, or in a film.", "series": "Quadrupole couplings: oxygen vacancies in amorphous Ga₂O₃", "cell": {"name": "cell 6, site 144", "atoms_with_no_defect": "Ga72 O108", "side_Å": 12.91, "film's_density_g/cm³": 5.26}, "charge": "+2", "metals_about_the_vacant_site_in_the_perfect_film": "Ga3", "atoms_within_4_Å_of_the_defect_or_described_below,_by_their_numbers_in_this_cell,_xyz_in_Å": "the vacant site: 0.00 0.00 0.00; Ga 8: -0.70 -1.13 0.80; O 113: -1.27 -0.59 -0.92; O 166: 1.10 -0.89 0.92; Ga 37: -0.01 0.37 -1.99; Ga 17: 1.93 0.67 0.50; O 89: 1.55 0.99 -1.26; O 128: -1.83 -0.44 2.03; O 77: 1.28 1.95 1.75; O 121: -0.66 3.07 -0.34; O 79: -1.01 -2.99 1.14; O 170: -0.28 -0.94 -3.26; O 176: 0.86 -2.99 -1.51; O 160: -0.75 1.88 -2.81; Ga 0: 0.18 3.34 1.27; Ga 44: -2.14 -1.29 -2.60; O 147: 3.61 0.33 1.16; O 93: -3.78 0.93 -0.10; Ga 47: -0.20 -3.88 -0.29; Ga 9: 1.28 1.28 3.50", "about_this_form": ["A wider search in r²SCAN has since found a lower form at this site and charge.", "The perfect film here is a lower form of the cell, to which the search for this defect led.", "The film doesn't go back once this defect is undone, so its changes include a lasting rearrangement."], "nuclei": [{"nucleus": "¹⁷O of atom 113", "is": "the most changed O within 4 Å", "neighbours_(and_how_many_O_each_metal_has)": "Ga at 1.89 Å (4 O), Ga at 1.91 Å (4 O), Ga at 2.01 Å (5 O)", "from_the_defect_Å": 1.68, "in_the_perfect_film": "Ga at 1.82 Å (4 O), Ga at 1.86 Å (5 O), Ga at 2.16 Å (5 O)", "moved_from_there_Å": 1.44, "in_the_perfect_film_in_r²SCAN": {"C_Q_MHz": 4.53, "η": 0.95}, "C_Q_MHz": {"r²SCAN": 6.46, "LAK": 6.12, "HSE06": 6.59}, "η": {"r²SCAN": 0.35, "LAK": 0.34, "HSE06": 0.37}}, {"nucleus": "⁷¹Ga of atom 44", "is": "the most changed metal within 4 Å", "neighbours": "O at 1.86, 1.89, 1.93, 2.00 and 2.01 Å; nearest metal Ga at 2.76 Å", "from_the_defect_Å": 3.6, "in_the_perfect_film": "O at 1.86, 1.87, 1.89, 1.97 and 2.04 Å; nearest metal Ga at 2.91 Å", "moved_from_there_Å": 0.23, "in_the_perfect_film_in_r²SCAN": {"C_Q_MHz": 12.6, "η": 0.87}, "C_Q_MHz": {"r²SCAN": 10.2, "LAK": 10.1, "HSE06": 10.5}, "η": {"r²SCAN": 0.45, "LAK": 0.45, "HSE06": 0.45}}], "other_atoms_within_4_Å": {"columns": "the atom (and its neighbours), its distance from the defect in Å, C_Q in MHz in the perfect film in r²SCAN, the same here in r²SCAN, LAK and HSE06, and η here in r²SCAN", "rows": ["Ga 8 (4 O) 1.55 22.7 -18.7 -18.7 -19.4 0.56", "O 166 (Ga2, was Ga3) 1.68 6.26 5.22 4.87 5.38 0.99", "Ga 37 (4 O) 2.03 25.1 -17.1 -17.2 -18.0 0.75", "Ga 17 (4 O, was 5 O) 2.10 -10.9 13.2 13.2 13.9 0.66", "O 89 (Ga3) 2.23 5.08 6.42 6.02 6.62 0.42", "O 128 (Ga3) 2.77 5.29 5.40 4.97 5.63 0.10", "O 77 (Ga3) 2.92 6.59 6.08 5.63 6.30 0.14", "O 121 (Ga3) 3.16 5.23 4.95 4.66 5.05 0.94", "O 79 (Ga3) 3.36 6.35 6.57 6.08 6.82 0.82", "O 170 (Ga3) 3.40 5.83 4.67 4.37 4.77 0.89", "O 176 (Ga3) 3.46 6.57 6.04 5.67 6.22 0.78", "O 160 (Ga3) 3.46 6.39 6.42 5.99 6.64 0.32", "Ga 0 (4 O) 3.58 11.5 10.3 10.3 10.7 0.35", "O 147 (Ga3) 3.81 6.49 6.68 6.34 6.82 0.52", "O 93 (Ga3) 3.90 3.08 2.90 2.67 2.95 0.08", "Ga 47 (4 O) 3.90 8.9 9.6 9.6 10.0 0.96", "Ga 9 (4 O) 3.94 -18.1 14.5 14.4 15.0 0.94"]}, "run_times": ["r²SCAN ground state, with core levels and field gradients, in VASP, 2 runs (179 to 180 atoms): 417 to 766 s each on 16 vCPUs (AMD EPYC).", "LAK ground state, with core levels and field gradients, in VASP (179 atoms): 720 s on 16 vCPUs (AMD EPYC).", "HSE06 ground state, with core levels and field gradients, in VASP (179 atoms): 3,098 s on 16 vCPUs (AMD EPYC)."]}